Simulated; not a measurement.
{"formula": "LaPtTe", "space_group": "C2/m", "property": "orbital make-up of the electronic states", "method": {"name": "r²SCAN+rVV10, with Löwdin's projections of the states", "program": "our DFT code", "known_error": "In our tests on 61 crystals, our DFT code and VASP agreed within 0.05 eV on a centre and 1 point on a share nine times in ten, but another choice of orbitals often changes a share by 10 to 60% of itself, and typically moves a centre by 0.1 eV, or by 0.3 for an early metal's d and 0.7 for a metal's p."}, "notes": ["Our DFT code projects the states on free atoms' orbitals, made orthogonal by Löwdin's method, and our own script averages over energy, so counts and shares are approximate.", "A shell's centre is the mean energy of the middle 80% of its filled states, over all its element's atoms, and its marks are the means around their 10% and 90% points. Its count includes its share of the bonds, so a formally empty shell has one too.", "Energies are from the Fermi level, and states are counted down to −12 eV, or −17 for La 5d, Te 5s and Te 5p. A shell may have gaps between its marks, so its centre is a mean and needn't be a level. Weight in a distant band can pull a mark far out, and the centre too.", "Densities of states are of both spins, and are converged to about 5%, except beside narrow peaks and in dips. Those at the Fermi level are averaged over about 0.1 eV, so beside a steep edge they take in its tail.", "The rest of the states lies in shells that aren't named, such as most elements' outer s, or in no orbital, as between the atoms. Most metals' empty p shells aren't projected on, so their neighbours' counts and shares take in part of that weight.", "The d shell of La is wide enough to take in part of the neighbours' states, so its weight in the filled states and at the Fermi level can be too high.", "The f shell of La is empty in the free atom, so its count is mixed in from other states, and its weight in the filled states and at the Fermi level depends much on the projection.", "These states are calculated without spin–orbit coupling, which would split Pt 5d and Te 5p."], "caution": "The crystal's structure or ground state is in some doubt; see the notes after the results.", "values": {"filled_shells": {"La 5d": {"electrons_per_atom": 2.0, "centre_eV": -3.3, "lower_mark_eV": null, "upper_mark_eV": -1.1}, "La 4f": {"electrons_per_atom": 0.2, "centre_eV": -2.29, "lower_mark_eV": -4.6, "upper_mark_eV": -0.6}, "Pt 5d": {"electrons_per_atom": 9.0, "centre_eV": -3.27, "lower_mark_eV": -4.9, "upper_mark_eV": -1.7}, "Te 5s": {"electrons_per_atom": 1.7, "centre_eV": -12.12, "lower_mark_eV": -12.4, "upper_mark_eV": -9.4}, "Te 5p": {"electrons_per_atom": 4.4, "centre_eV": -3.68, "lower_mark_eV": -5.6, "upper_mark_eV": -1.4}}, "states_at_the_fermi_level_per_eV_per_atom": 0.037, "mean_states_per_eV_per_atom_in_ranges_from_the_fermi_level": {"−1.5 to 0 eV": 0.33, "−0.3 to 0 eV": 0.062, "0 to 0.3 eV": 0.16, "0 to 1.5 eV": 0.56}, "shares_at_the_fermi_level_percent": {"La 5d": 39, "Pt 5d": 21, "Te 5p": 19, "La 4f": 9, "the rest": 11}, "states_at_the_fermi_level_per_eV_per_atom_of_its_element": {"La 5d": 0.044, "La 4f": 0.01, "Pt 5d": 0.023, "Te 5s": 0.0, "Te 5p": 0.022}}, "structure": {"cell": {"a": 11.304, "b": 4.4, "c": 6.724, "beta": 95.54}, "sites": [["La", "4i", 0.1221, 0, 0.1928], ["Pt", "4i", 0.4228, 0, 0.1364], ["Te", "4i", 0.1618, 0, 0.6901]], "relaxed_in": "r²SCAN+rVV10", "starting_structure": "a calculated one from the Alexandria database"}, "ground_state": {"method": "r²SCAN+rVV10", "program": "our DFT code", "energy_above_hull_meV_per_atom": 116, "magnetic_order": "none"}, "notes_on_the_results": {"notes": ["Part of La 5d lies far down, among the s bands, which pull its lower mark down to −7.6 eV, so that isn't given as a value.", "Within 1.5 eV of the Fermi level the density of states, per eV and atom and averaged over about 0.1 eV, is highest (1.27) at the upper end of that range. Within 1.5 eV of the Fermi level it is lowest (0.031) at −0.05 eV.", "The remaining notes are on the crystal's structure and ground state.", "The ground state's bands, in r²SCAN+rVV10, touch or overlap only slightly, and that functional can close a real gap."]}, "run_times": {"this_property": ["Our DFT code, r²SCAN+rVV10 single point with density of states (6 atoms, 486 k-points, 2,560-point k-mesh for the density of states): 74 s on 16 vCPUs (Intel Xeon)."]}}